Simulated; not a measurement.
{"formula": "Sn2Ta2O7", "space_group": "Fd-3m", "property": "the gap in a hybrid made for molecules, with unscreened exchange at long range", "method": {"name": "a long-range corrected hybrid, starting from the crystal as relaxed in r²SCAN", "program": "dft", "settings": {"hybrid": "CAM-B3LYP"}, "run_in": "CAM-B3LYP", "as_run": ["The DFT code calculated the crystal as relaxed in r²SCAN, with no atom moved, in CAM-B3LYP, which has 19% exact exchange at short range and 65% at long range, with parameters fitted to molecules."], "in_general": "CAM-B3LYP (Yanai et al., 2004) and LC-ωPBE (Vydrov and Scuseria, 2006) lack a crystal's screening. Spin–orbit coupling and zero-point motion are left out. Allowing for those, in our tests CAM-B3LYP's gaps were 1 to 3 eV too wide in semiconductors and main-group oxides, and LC-ωPBE's 4 to 5, reaching 5 and 7 with partly filled d shells. CAM-B3LYP was within about 1 eV in alkali halides and alkaline-earth fluorides. The DFT code gives the levels and the moments. Our own scripts find the band edges, taking levels between the k-mesh's points from a like hybrid of shorter range."}, "notes": ["The DFT code calculated the crystal as relaxed in r²SCAN, with no atom moved, in CAM-B3LYP, which has 19% exact exchange at short range and 65% at long range, with parameters fitted to molecules."], "structure": {"origin_choice": 2, "cell": {"a": 10.629}, "sites": [["Sn", "16c", 0, 0, 0], ["Ta", "16d", 0.5, 0.5, 0.5], ["O", "8a", 0.125, 0.125, 0.125], ["O", "48f", 0.4377, 0.125, 0.125]], "relaxed_in": "r²SCAN", "starting_structure": "a calculated one from the Materials Project"}, "values": {"band_gap_by_CAM-B3LYP_in_eV": 5.15}, "notes_on_the_results": {"notes": ["Band gap (CAM-B3LYP): 5.15 eV, indirect, from L to Γ. The least direct gap is 5.30 eV, at X. r²SCAN's own gap is 1.65 eV, and its least direct gap is 1.80 eV."]}, "run_times": {"this_calculation": ["CAM-B3LYP single point (22 atoms, 3×3×3 k-mesh): 25 s on 16 vCPUs (AMD EPYC).", "The DFT code, double-range-separated hybrid single point with band energies (22 atoms, 3×3×3 k-mesh, bands at 3 k-points): 48 s on 16 vCPUs (AMD EPYC).", "Together these used 19 vCPU-minutes."]}}